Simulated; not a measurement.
{"formula": "MgZrP2", "space_group": "R-3m", "property": "electric field gradients and quadrupole couplings", "method": {"name": "r²SCAN", "program": "dft", "known_error": "In our tests on 74 crystals, 83 quadrupole couplings of various elements lay typically 10% from the measured ones, and within 25% four times in five, though small ones can be far off."}, "notes": ["The gradients are for atoms at rest. Vzz is the tensor's principal value of largest size. A coupling is the size of eQVzz/h, for the isotope's tabulated quadrupole moment Q (Stone, IAEA, INDC(NDS)-0833, 2021)."], "caution": "Some of these results are doubtful; see the notes after them.", "structure": {"cell": {"a": 3.768, "c": 18.606}, "sites": [["Mg", "3a", 0, 0, 0], ["Zr", "3b", 0, 0, 0.5], ["P", "6c", 0, 0, 0.2485]], "relaxed_in": "r²SCAN", "starting_structure": "a calculated one from the Alexandria database"}, "values": {"sites": {"Mg": {"Vzz_1e21_V_per_m2": 0.15, "asymmetry": 0.0, "Vzz_axis": "along c", "isotope": "25Mg", "quadrupole_coupling_size_MHz": 0.706, "highest_NQR_line_MHz": 0.212}, "Zr": {"Vzz_1e21_V_per_m2": -1.18, "asymmetry": 0.0, "isotope": "91Zr", "quadrupole_coupling_size_MHz": 5.03, "highest_NQR_line_MHz": 1.51}, "P": {"Vzz_1e21_V_per_m2": -0.27, "asymmetry": 0.0}}}, "ground_state": {"method": "r²SCAN", "program": "dft", "energy_above_hull_meV_per_atom": 55, "magnetic_order": "none"}, "notes_on_the_results": {"notes": ["At Zr and P, a coarser mesh of k-points may change the gradient by up to a quarter, or by 0.04 × 10²¹ V/m² where it is small."]}, "run_times": {"this_property": ["r²SCAN single point with electric field gradients (4 atoms, 13,500 k-points): 10 s on 16 vCPUs (Intel Xeon).", "r²SCAN single point with electric field gradients (4 atoms, 5,324 k-points): 18 s on 4 vCPUs (Intel Xeon).", "Together these used 3.9 vCPU-minutes."]}}